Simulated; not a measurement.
{"formula": "Sr4SnO6", "space_group": "R-3c", "property": "effective masses", "method": {"name": "r²SCAN without spin–orbit coupling or phonons, as the bare bands' conductivity masses, averaged over each edge's carriers at 300 K", "program": "The DFT code and BoltzTraP2 26.3.1", "known_error": "We have no test on bands as narrow as its holes', whose masses depend strongly on the functional, and whose real carriers often hop as small polarons, while in our tests the electrons' masses of 12 semiconductors were 8% off HSE06's."}, "notes": ["A carrier's mass is the harmonic mean over directions.", "The distance to the next band is the least at one k-point, among the states within 0.1 eV of the edge.", "Coordinates of k are in the reciprocal axes of the conventional cell.", "The remaining notes are on the crystal's structure and ground state.", "The gap in r²SCAN is typically 20 to 30% too narrow, by our tests."], "caution": "Some of these results are doubtful; see the notes after them.", "values": {"electron_mass_mₑ": 0.37, "electron_masses_by_direction_mₑ": {"in the ab plane": 0.38, "along c": 0.37}, "electron_density_of_states_mass_mₑ": 0.37, "effective_density_of_conduction_states_at_300_K_per_cm3": 5.6e+18, "conduction_bottom_at": "Γ", "distance_to_the_next_conduction_band_eV": 0.93, "hole_mass_mₑ": 7.0, "hole_masses_by_direction_mₑ": {"in the ab plane": 7.7, "along c": 6.0}, "hole_density_of_states_mass_mₑ": 16, "effective_density_of_valence_states_at_300_K_per_cm3": 1.6e+21, "valence_top_at": "zone-boundary point k = (0, 1, 0.5)", "distance_to_the_next_valence_band_eV": 0.0}, "structure": {"cell": {"a": 9.895, "c": 12.044}, "sites": [["Sr", "6a", 0, 0, 0.25], ["Sr", "18e", 0.3597, 0, 0.25], ["Sn", "6b", 0, 0, 0], ["O", "36f", 0.0275, 0.1851, 0.3987]], "relaxed_in": "r²SCAN", "starting_structure": "a calculated one from the Alexandria database"}, "ground_state": {"method": "r²SCAN", "program": "dft", "energy_above_hull_meV_per_atom": 25, "magnetic_order": "none"}, "notes_on_the_results": {"notes": ["Two bands meet at the valence top.", "HSE06 puts the valence top at zone-boundary point k = (0.5, 0.5, 0), so the holes' masses may differ from these."]}, "run_times": {"this_property": ["r²SCAN single point with band energies, 5 runs (22 atoms, 32 k-points): from 8 s (bands at 26 k-points) to 28 s (bands at 320 k-points) on 16 vCPUs (AMD EPYC), summing to 93 s.", "r²SCAN single point with band energies, 2 runs (22 atoms, 32 k-points): 8 s (bands at 1 k-point) and 11 s (bands at 12 k-points) on 4 vCPUs (AMD EPYC).", "BoltzTraP2, band interpolation and Boltzmann transport (22 atoms, 12 bands, 424 irreducible k-points): 23 s on 4 vCPUs (Intel Xeon).", "Together these used 28 vCPU-minutes."]}}